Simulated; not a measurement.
{"formula": "Li4SrCu3F12", "space_group": "Im-3", "property": "relaxed structure and formation energy", "method": {"name": "r²SCAN+U (U = 3 eV on Cu)", "program": "dft", "known_error": "On oxides, oxysalts and halides of mono- and divalent Cu in our tests, each left out of the fit of its elements' energies, it missed measured formation enthalpies by 0.02 eV per atom on average. Its competing phases and elements may have used any of our builds. Put on one zero, their energies agreed within 0.13 meV per atom in nine of ten, but about one magnetic run in fifty ended in another state."}, "notes": ["A learned potential took the relaxation's first steps, and DFT finished it. No distortion of lower symmetry was looked for, except any that an order of spins or orbitals brings, so the crystal may be unstable against one.", "The hull is built from a list of measured and predicted phases of these elements, in the same method. Most of those were relaxed by a learned potential and then loosely by DFT, which in a few left the potential's cell as it was.", "The energies of the metals with a U, and of O₂, F₂ and Cl₂, each have a shift that is fitted to measured formation enthalpies.", "The formation energy is relative to bcc Li, fcc Sr (ferromagnetic in r²SCAN, unlike the real metal; the moments lower that metal by about 8 meV per Sr atom), Cu's fitted energy and F₂'s fitted energy.", "Our list of phases has no other structure of this formula, so none was compared.", "In our tests on five chlorides and bromides, the gap in r²SCAN with a U was up to 1.5 eV too narrow. We have tested no fluoride, whose gap may be several eV too narrow.", "r²SCAN+U can choose the wrong magnetic order, or give one to a crystal that really has none."], "caution": "Some of these results are doubtful; see the notes after them.", "values": {"formation_energy_eV_per_atom": -2.775, "energy_above_hull_meV_per_atom": 0, "band_gap_eV": 3.7, "gap_is_direct": false, "least_direct_gap_eV": 4.02, "density_g_per_cm3": 4.37, "volume_Å3_per_atom": 10.15, "magnetic_order": "ferromagnetic", "kind_of_order_is_decided_in_this_method": false, "net_moment_μB_per_formula_unit": 3.0, "dimensions_of_bonding": 3, "is_polar": false, "nearest_neighbours_Å": {"Cu–F": 1.91, "Li–F": 1.99, "Sr–F": 2.64}, "neighbours": {"Li": "6 F at 1.99 Å [LiF₆ octahedron]", "Sr": "12 F at 2.64 Å [SrF₁₂ icosahedron]", "Cu": "4 F at 1.91 Å [CuF₄ square, angles 85 to 95°]", "F": "1 Cu at 1.91 Å, 2 Li at 1.99 Å and 1 Sr at 2.64 Å"}, "shortest_distances_of_other_pairs_Å": {"Li–Sr": 3.21, "Li–Cu": 3.21, "Li–Li": 3.7, "Sr–Cu": 3.7, "Cu–Cu": 3.7}, "lowest_mixture_of_other_formulas": [{"formula": "LiF", "space_group": "Fm-3m", "share_of_atoms": 0.4, "formation_energy_eV_per_atom": -3.182, "structure_is_from": "the Materials Project"}, {"formula": "CuF2", "space_group": "P2_1/c", "share_of_atoms": 0.3, "formation_energy_eV_per_atom": -1.878, "structure_is_from": "the Materials Project"}, {"formula": "SrCuF4", "space_group": "I4/mcm", "share_of_atoms": 0.3, "formation_energy_eV_per_atom": -3.081, "structure_is_from": "the Materials Project"}], "energy_above_that_mixture_meV_per_atom": -15}, "structure": {"cell": {"a": 7.406}, "sites": [["Li", "8c", 0.25, 0.25, 0.25], ["Sr", "2a", 0, 0, 0], ["Cu", "6b", 0, 0.5, 0.5], ["F", "24g", 0, 0.1741, 0.3105]], "relaxed_in": "r²SCAN+U (U = 3 eV on Cu)", "before_relaxation": {"source": "a calculated one from the Alexandria database", "space_group": "Im-3", "cell": {"a": 7.559}, "sites": [["Li", "8c", 0.25, 0.25, 0.25], ["Sr", "2a", 0, 0, 0], ["Cu", "6b", 0, 0.5, 0.5], ["F", "24g", 0, 0.1707, 0.3105]]}}, "notes_on_the_results": {"notes": ["The lowest orders that were compared lie within 1 meV per magnetic atom of each other, so in this method the crystal would order only below about 10 K, if at all, unless other pairs of spins couple more strongly.", "Through its 6 F, Li shares faces with 2 Sr, and corners with 6 Li (Li–F–Li 138°) and 6 Cu. Through its 12 F, Sr shares faces with 8 Li, and edges with 6 Cu. Through its 4 F, Cu shares edges with 2 Sr, and corners with 8 Li.", "The relaxed crystal is itself among the listed phases, one from Alexandria.", "The magnetic order is undecided, since the lowest states are too close to rank with confidence.", "Occupations of the d shells' natural orbitals, out of 1 for each spin, with U = 3 eV on Cu: Cu, majority 1.00 × 3, 0.99 × 2 and minority 1.00 × 3, 0.98, 0.23.", "The electrons with a U may settle in several states, and this is the lowest that a search found in this cell.", "The band gap runs from the top of the valence bands at a point near k = (0.71, 0.04, 0.21) in the majority spin to the bottom of the conduction bands at H in the other. The least direct gap within one spin lies at a point near k = (0.33, 0, 0). Here k is in the reciprocal axes of the conventional cell."]}, "run_times": {"relaxation_and_ground_state": ["The learned potential PET-MAD, first guess at the structure, which DFT may not use (20 atoms): 13 s on 4 vCPUs (AMD EPYC).", "r²SCAN+U single point, 10 runs: from 5 s (20 atoms, 3×3×3 k-mesh, light settings) to 44 s (20 atoms, 6×6×6 k-mesh, spin-polarised) on 4 vCPUs, summing to 2.9 min.", "r²SCAN+U single point, 2 runs (spin-polarised): 11 s (40 atoms, 108 k-points) and 24 s (20 atoms, 6×6×6 k-mesh) on 16 vCPUs.", "r²SCAN+U search for the lowest filling of the orbitals, 2 runs (20 atoms, 3×3×3 k-mesh, spin-polarised, light settings): 13 to 15 s each on 4 vCPUs (Intel Xeon).", "r²SCAN+U relaxation (20 atoms, 4×4×4 k-mesh, spin-polarised, 6 steps): 9 s on 16 vCPUs (AMD EPYC).", "r²SCAN+U single point with band energies, 2 runs (20 atoms, 6×6×6 k-mesh, spin-polarised): 7 s (bands at 31 k-points) and 11 s (bands at 25 k-points) on 16 vCPUs (AMD EPYC).", "Together these used 31 vCPU-minutes."]}}